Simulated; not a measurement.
{"formula": "Ti3NbRh2", "space_group": "P4/mmm", "property": "electric field gradients and quadrupole couplings", "method": {"name": "r²SCAN", "program": "dft", "known_error": "In our tests on 74 crystals, 83 quadrupole couplings of various elements lay typically 10% from the measured ones, and within 25% four times in five, though small ones can be far off."}, "notes": ["The gradients are for atoms at rest. Vzz is the tensor's principal value of largest size. A coupling is the size of eQVzz/h, for the isotope's tabulated quadrupole moment Q (Stone, IAEA, INDC(NDS)-0833, 2021). A site's number counts its element's sites in the structure's order."], "caution": "Some of these results are doubtful; see the notes after them.", "structure": {"cell": {"a": 3.129, "c": 9.529}, "sites": [["Ti", "1a", 0, 0, 0], ["Ti", "2g", 0, 0, 0.324], ["Nb", "1d", 0.5, 0.5, 0.5], ["Rh", "2h", 0.5, 0.5, 0.1556]], "relaxed_in": "r²SCAN", "starting_structure": "a calculated one from the Alexandria database"}, "values": {"sites": {"Ti1": {"Vzz_1e21_V_per_m2": 1.05, "asymmetry": 0.0, "isotope": "49Ti", "quadrupole_coupling_size_MHz": 6.27, "highest_NQR_line_MHz": 1.34}, "Ti2": {"Vzz_1e21_V_per_m2": 0.43, "asymmetry": 0.0, "isotope": "49Ti", "quadrupole_coupling_size_MHz": 2.54, "highest_NQR_line_MHz": 0.545}, "Nb": {"Vzz_1e21_V_per_m2": 9.31, "asymmetry": 0.0, "Vzz_axis": "along c", "isotope": "93Nb", "quadrupole_coupling_size_MHz": 72.0, "highest_NQR_line_MHz": 12.0}, "Rh": {"Vzz_1e21_V_per_m2": -6.28, "asymmetry": 0.0}}}, "ground_state": {"method": "r²SCAN", "program": "dft", "energy_above_hull_meV_per_atom": 41, "magnetic_order": "none"}, "notes_on_the_results": {"notes": ["By Löwdin's projections, Nb's d orbitals hold 4.58 electrons, and dxy + dx²−y² − (dxz + dyz)/2 − dz² is +0.02, with z along the axis of Vzz. These counts move charge from anions to cations, so they compare only between sites with like neighbours, and to about 0.03 electron. A positive imbalance makes Vzz more positive, but uneven p orbitals, which aren't counted, often outweigh it.", "At Ti1, Ti2 and Rh, a coarser mesh of k-points may change the gradient by up to a quarter, or by 0.04 × 10²¹ V/m² where it is small."]}, "run_times": {"this_property": ["r²SCAN single point with electric field gradients (6 atoms, 4,056 k-points): 12 s on 16 vCPUs (AMD EPYC).", "r²SCAN single point with electric field gradients (6 atoms, 2,000 k-points): 15 s on 4 vCPUs (AMD EPYC).", "r²SCAN single point (6 atoms, 968 k-points): 14 s on 4 vCPUs (AMD EPYC).", "Together these used 5.1 vCPU-minutes."]}}